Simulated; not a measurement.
{"formula": "HfTi2N", "space_group": "Cmmm", "property": "phonon spectrum", "method": {"name": "harmonic phonons by finite displacements in r²SCAN", "program": "The DFT code for the forces and phonopy 4.13 for the interpolation, with our own scripts for the force constants and sums", "known_error": "In our tests on crystals that r²SCAN makes metals without moments, the entropy at 298 K was typically 2% from the measured one and at worst 13% too low (13 crystals), the highest optical frequency at Γ, without any longitudinal shift, typically 4% and at worst 14% (14), and the zone's boundary wasn't tested."}, "notes": ["The force constants are from frozen waves at 12 distinct wavevectors, on a superlattice that is at least 11 Å across.", "The electrons are smeared by 0.15 eV, which weakens any anomaly that comes from the Fermi surface.", "The sums over the modes are given whether or not the crystal survives to each temperature, and leave out anharmonicity, thermal expansion and the electrons' part.", "The k-points can move a metal's low modes far: in our tests a denser mesh raised one by half in one metal, and made a large imaginary one real in another.", "An instability that the Fermi surface causes between the calculated wavevectors could be missed, as could a weak one to a uniform strain.", "The Debye temperature is that of a Debye spectrum with the same mean frequency, and can lie far from the usual one, which rests on the sound waves.", "The dispersion's lines are in the reciprocal axes of the conventional cell, and run from Γ up to the wave that doubles the primitive cell. A point with * is interpolated, which is least sure for the lowest branches, and can make a real mode imaginary.", "Wavevectors q are in the reciprocal axes of the conventional cell. After ≡ comes the shortest equivalent one.", "The values leave out spin–orbit coupling."], "structure": {"cell": {"a": 4.6, "b": 8.459, "c": 3.047}, "sites": [["Hf", "2a", 0, 0, 0], ["Ti", "4j", 0, 0.3385, 0.5], ["N", "2b", 0.5, 0, 0]], "relaxed_in": "r²SCAN", "starting_structure": "a calculated one, made by putting other elements into a structure from the Materials Project or the Crystallography Open Database and relaxing it with the learned potential PET-OMat"}, "values": {"has_imaginary_modes": false, "highest_frequency_cm-1": 649, "optical_frequencies_at_gamma_cm-1": [149, 194, 209, 240, 263, 340, 474, 566, 644], "frequencies_at_zone_boundary_cm-1": {"q = (1, 0, 0) ≡ (0, 1, 0)": [73, 94, 105, 172, 202, 238, 238, 269, 336, 462, 553, 649], "q = (1/2, 1/2, 0)": [77, 122, 135, 135, 166, 244, 268, 270, 336, 489, 556, 641], "q = (1, 0, 1/2) ≡ (0, 1, 1/2)": [95, 143, 148, 196, 255, 269, 279, 310, 365, 469, 557, 612], "q = (0, 0, 1/2)": [100, 143, 148, 207, 228, 290, 296, 310, 335, 459, 546, 603], "q = (1/2, 1/2, 1/2)": [103, 132, 137, 231, 246, 283, 300, 306, 354, 493, 557, 614]}, "dispersion_cm-1": {"(ζ, 0, 0)": {"ζ = 0": [0, 0, 0, 149, 194, 209, 240, 263, 340, 474, 566, 644], "ζ = 1/4*": [58, 67, 99, 145, 178, 219, 241, 276, 340, 483, 562, 642], "ζ = 1/2": [78, 120, 134, 141, 176, 242, 247, 277, 339, 491, 556, 641], "ζ = 3/4*": [93, 93, 116, 160, 211, 240, 245, 266, 337, 476, 553, 646], "ζ = 1": [73, 94, 105, 172, 202, 238, 238, 269, 336, 462, 553, 649]}, "(0, ζ, 0)": {"ζ = 0": [0, 0, 0, 149, 194, 209, 240, 263, 340, 474, 566, 644], "ζ = 1/4*": [26, 36, 55, 162, 191, 207, 240, 265, 340, 473, 561, 644], "ζ = 1/2": [50, 67, 87, 183, 197, 203, 240, 267, 339, 470, 553, 646], "ζ = 3/4*": [67, 87, 102, 175, 202, 227, 239, 268, 337, 465, 551, 648], "ζ = 1": [73, 94, 105, 172, 202, 238, 238, 269, 336, 462, 553, 649]}, "(0, 0, ζ)": {"ζ = 0": [0, 0, 0, 149, 194, 209, 240, 263, 340, 474, 566, 644], "ζ = 1/8*": [33, 51, 85, 151, 206, 207, 262, 272, 335, 472, 564, 641], "ζ = 1/4*": [74, 98, 137, 170, 202, 244, 285, 296, 329, 468, 558, 630], "ζ = 3/8*": [95, 132, 149, 204, 207, 284, 290, 310, 329, 462, 550, 612], "ζ = 1/2": [100, 143, 148, 207, 228, 290, 296, 310, 335, 459, 546, 603]}}, "density_of_states": {"bin_width_cm-1": 40, "percent_of_modes": [0, 3, 11, 12, 6, 10, 14, 11, 8, 0, 0, 4, 4, 8, 0, 6, 2]}, "mean_frequency_cm-1": 297, "mean_frequency_by_element_cm-1": {"Hf": 123, "Ti": 270, "N": 525}, "debye_temperature_of_the_mean_frequency_K": 570, "widest_gap_cm-1": 94, "branch_groups": [{"branches": 8, "range_cm-1": [0, 311], "kinetic_energy_percent": {"Ti": 60, "Hf": 37}}, {"branches": 1, "range_cm-1": [322, 365], "kinetic_energy_percent": {"Ti": 98}}, {"branches": 1, "range_cm-1": [459, 494], "kinetic_energy_percent": {"N": 98}}, {"branches": 1, "range_cm-1": [546, 566], "kinetic_energy_percent": {"N": 90, "Ti": 10}}, {"branches": 1, "range_cm-1": [603, 649], "kinetic_energy_percent": {"N": 89, "Ti": 11}}], "zero_point_energy_meV_per_atom": 55.3, "vibrational_free_energy_meV_per_atom": {"50 K": 55, "100 K": 53, "200 K": 42, "298 K": 23, "600 K": -75, "1000 K": -262}, "vibrational_entropy_J_per_K_mol_atoms": {"50 K": 1.5, "100 K": 5.8, "200 K": 15.2, "298 K": 22.7, "600 K": 38.4, "1000 K": 50.7}, "isochoric_heat_capacity_J_per_K_mol_atoms": {"50 K": 3.5, "100 K": 9.7, "200 K": 17.2, "298 K": 20.5, "600 K": 23.6, "1000 K": 24.5}, "isochoric_specific_heat_at_298_K_J_per_g_K": 0.285, "mean_on_site_force_constant_N_per_m": {"Hf": 181, "Ti": 227, "N": 237}, "rms_displacement_along_one_axis_at_298_K_Å": {"Hf": 0.061, "Ti": 0.059, "N": 0.065}, "rms_displacement_along_one_axis_at_0_K_Å": {"Hf": 0.029, "Ti": 0.038, "N": 0.051}, "rms_displacement_by_axis_at_298_K_Å": {"Hf": {"a": 0.055, "b": 0.074, "c": 0.054}, "Ti": {"a": 0.06, "b": 0.058, "c": 0.06}, "N": {"a": 0.065, "b": 0.066, "c": 0.064}}}, "ground_state": {"method": "r²SCAN", "program": "dft", "energy_above_hull_meV_per_atom": 0, "magnetic_order": "none"}, "notes_on_the_results": {"notes": ["The zone's boundary is listed only where a wave doubles the cell. The softest mode there has 59% of its kinetic energy on Hf and 35% on Ti, and moves the atoms mostly along c."]}, "run_times": {"this_property": ["r²SCAN single point (4 atoms, 3,072 k-points): 31 s on 4 vCPUs (Intel Xeon).", "r²SCAN single point, 44 runs: from 17 s (4 atoms, 3,072 k-points) to 7.2 min (16 atoms, 768 k-points) on 16 vCPUs, summing to 95 min.", "phonopy, phonon spectrum and thermal properties from given force constants (4 atoms): 2 s on 4 vCPUs (AMD EPYC).", "phonopy, phonon density of states from given force constants (4 atoms): 2 s on 4 vCPUs (AMD EPYC).", "phonopy, phonon dispersion from given force constants (4 atoms): 2 s on 4 vCPUs (AMD EPYC).", "Together these used 25 vCPU-hours."]}}